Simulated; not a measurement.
{"formula": "Au2O3", "space_group": "Fdd2", "property": "point defect", "of": {"defect": "interstitial Cu"}, "method": {"name": "HSE06 supercell at one k-point, with the atoms held where r²SCAN left them after a search in PBEsol, and corrected for its size", "program": "VASP 6.6.1, with our DFT code for the band gap and the permittivities, and pydefect 0.10.1 for the correction", "known_error": "This sort of defect wasn't checked systematically, but donors' levels deeper than 0.1 eV were 0.3 eV from measured ones on average, and anion vacancies' 0.5 eV."}, "notes": ["Charges from +3 to −1 were calculated, in a supercell of 80 atoms whose images lie 10.5 Å apart. There, at one mean-value k-point, away from Γ, VASP relaxed 14 defect structures with PBEsol, and then, with r²SCAN, the best at each charge that the defect held. A relaxation stops, often at its first step in the second functional, once it is predicted to gain under 4 meV more in the first or 8 meV in the second, and that gain is counted. One that runs out of steps may have up to 50 meV left. The size correction (after Kumagai and Oba) uses a static permittivity of 6.1 to 11.2 by axis.", "Where Cu has a partly filled d or f shell, its levels are less sure, since its structures and spins come from semilocal functionals, and a hybrid too can misplace such a shell.", "Each charge's spin was chosen at a k-point that splits degenerate levels, and in PBEsol unless another came close there, so a higher one may be the true one. Only its likeliest places were calculated, so a lower one may have been missed. Only the nearest neighbours are listed, so longer bonds may be left out.", "The remaining notes are on the crystal's structure and ground state.", "In our tests on compounds of Rh, Ir, Pd, Pt or Au with oxygen or a halogen, the gap in r²SCAN was typically 30 to 50% narrower than HSE06's, which may itself be too wide."], "caution": "Some of these results are doubtful; see the notes after them.", "structure": {"cell": {"a": 10.539, "b": 12.871, "c": 3.907}, "sites": [["Au", "16b", 0.1168, 0.2045, 0], ["O", "8a", 0, 0, 0.0648], ["O", "16b", 0.0188, 0.3321, 0.1348]], "relaxed_in": "r²SCAN", "starting_structure": "a measured one from the Crystallography Open Database"}, "values": {"host_band_gap_eV": 2.52, "stable_charges": [2, 1, 0], "transition_levels": [{"charges": "+2/+1", "above_valence_band_eV": 0.47, "below_conduction_band_eV": 2.05}, {"charges": "+1/0", "above_valence_band_eV": 2.33, "below_conduction_band_eV": 0.18}]}, "ground_state": {"method": "r²SCAN", "program": "our DFT code", "energy_above_hull_meV_per_atom": 0, "magnetic_order": "none"}, "notes_on_the_results": {"notes": ["VASP then ran HSE06 on five of the defect's structures and on the perfect cell, with the atoms held. Those are the states that were stable in r²SCAN or might become so, with any other spin that lay lowest in PBEsol but that neither of the two could hold, and the hybrid hasn't tested any other charge. The valence-band top is the perfect cell's highest level, moved by r²SCAN's step from its k-point to the true top, and the gap of 2.5 eV is HSE06's by our DFT code. These values leave out spin–orbit coupling, which narrows the ground state's gap by 0.02 eV.", "A carrier is widely spread in the hybrid. In so small a cell its exchange with itself and the size correction then make its level too deep, so that isn't settled.", "A charge of −1 isn't counted, since its last carriers are probably the band's own, which only so small a cell holds near the defect.", "As the Fermi level rises through the gap, the defect's charge seems to go from +2 to +1, then 0, then −1. (+2/+1) lies 0.47 eV above the valence-band top and 2.05 eV below the conduction-band bottom. (+1/0) lies 2.33 eV above the valence-band top and 0.18 eV below the conduction-band bottom. (0/−1) isn't settled, and came out 2.34 eV above the valence-band top and 0.18 eV below the conduction-band bottom.", "Counting from the valence-band top, the study from r²SCAN's energies, in the same gap, has (+2/+1) at 0.62 eV; (+1/0) at 2.27 eV.", "At a charge of +1, it has 2 O at 1.78 to 1.83 Å. At a charge of 0, with one unpaired electron and 63% of the atoms' spin on one Au and one O, it has 2 O at 1.78 to 1.83 Å. At a charge of +2, with one unpaired electron and 60% of the atoms' spin on one Cu, it has 2 O at 1.78 to 1.83 Å. At a charge of −1, it has 2 O at 1.78 to 1.83 Å.", "At a charge of 0, HSE06 leaves a force of 1.3 eV/Å, net of any in the perfect cell, on an atom, so that state might gain up to some tenths of an eV by relaxing. At a charge of −1 a carrier has a wide orbital, which in so small a cell gains up to 0.12 eV too much by exchange with itself, so it may be bound that much less.", "These further numbers aren't settled. Another state at a charge of 0 isn't counted, since a carrier has a wide orbital, which in so small a cell gains too much by exchange with itself. If it is counted, then by HSE06's own states, at +2, +1, 0 and −1, (+1/0) lies 0.37 eV below the conduction-band bottom. The energy of so spread an electron depends on the cell. At its one k-point, the perfect crystal's lowest empty level lies 0.04 eV above the conduction-band bottom, and the electron gains up to 0.12 eV by exchange with itself.", "HSE06 often makes so wide a gap too narrow, by a few tenths of an eV or, in the widest, by over 2 eV, so levels may lie further from one edge or both than is given, and one just inside the true gap may be missed."]}, "run_times": {"this_property": ["Our DFT code, r²SCAN single point (10 atoms, 81 k-points): 7 s on 4 vCPUs (AMD EPYC).", "Our DFT code, HSE06 single point with band energies (10 atoms, 162 k-points, bands at 3 k-points): 98 s on 16 vCPUs (AMD EPYC).", "Our DFT code, r²SCAN single point with band energies (10 atoms, 192 k-points, bands at 4 k-points): 13 s on 4 vCPUs (AMD EPYC).", "Our DFT code, r²SCAN DFPT Γ-point phonons, permittivity and Born charges with their ground state (10 atoms, 160 k-points, further k-points of its own for the field's response): 37 s on 16 vCPUs (AMD EPYC).", "pydefect, finite-size charge corrections, 25 runs: 2 to 3 s each on 4 vCPUs (AMD EPYC), summing to 58 s.", "Its runs, timed or not, include those on the perfect crystal, and the semilocal search for the defect's structures."]}}